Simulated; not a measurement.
{"formula": "AgGaSeS", "space_group": "Cc", "property": "Seebeck coefficient against doping and temperature", "of": {"carriers": "holes"}, "method": {"name": "Boltzmann equation at a constant relaxation time, on r²SCAN's bands with spin–orbit coupling", "program": "The DFT code and BoltzTraP2 26.3.1", "known_error": "In our only tests with gaps over 1 eV in r²SCAN, on three oxides and TiCoSb, whose gaps reach 2.2 eV, it fell short of all 14 measured coefficients, typically by a third."}, "notes": ["BoltzTraP2 interpolated the bands from 509 k-points that symmetry leaves distinct, and misses further points near the edges by about 1 meV.", "Each mass is that of one parabolic band with as many holes and the same conductivity or Seebeck coefficient.", "The values without an axis are for grains of all orientations side by side. In so low a symmetry the axes are the conductivity's principal ones, which are found anew at each doping and temperature.", "While one sign of carrier conducts, the coefficient depends on how the relaxation time changes with energy, and not on its length. The second set of values has scattering in proportion to the density of states, which in doped crystals missed measurements by more, nearly always falling short, and sometimes had the wrong sign.", "Doping only moves the Fermi level in the static crystal's bands, which is crude at 10²¹ per cm³. Phonon drag and polarons are left out, and whether the crystal can be so doped or so heated isn't calculated.", "The remaining notes are on the crystal's structure and ground state.", "r²SCAN puts Cu's and Ag's filled d levels too high, so such a compound's gap is typically 0.6 to 1.1 eV too narrow, and can close."], "caution": "Some of these results are doubtful; see the notes after them.", "structure": {"cell": {"a": 8.315, "b": 8.338, "c": 6.71, "beta": 127.41}, "sites": [["Ag", "4a", 0, 0.1449, 0], ["Ga", "4a", 0.0147, 0.3787, 0.5024], ["Se", "4a", 0.1504, 0.1361, 0.746], ["S", "4a", 0.1206, 0.3995, 0.2571]], "relaxed_in": "r²SCAN", "starting_structure": "a calculated one from the Materials Project"}, "values": {"net_doping_per_cm3": [1e+18, 1e+19, 1e+20, 1e+21], "seebeck_coefficient_microvolt_per_K": {"300 K": [479, 290, 147, 78], "600 K": [646, 450, 268, 132], "900 K": [724, 534, 341, 170]}, "seebeck_coefficient_with_scattering_by_density_of_states_microvolt_per_K": {"300 K": [379, 189, 45, -6], "600 K": [512, 315, 135, 23], "900 K": [398, 400, 212, 63]}, "seebeck_coefficient_by_axis_microvolt_per_K": {"best conducting": {"300 K": [465, 275, 131, 54], "600 K": [615, 419, 237, 105], "900 K": [694, 503, 311, 148]}, "second": {"300 K": [513, 322, 171, 85], "600 K": [675, 478, 292, 141], "900 K": [741, 552, 357, 178]}, "third": {"300 K": [495, 305, 167, 112], "600 K": [691, 495, 314, 163], "900 K": [758, 572, 377, 192]}}, "conductivity_over_relaxation_time_1e18_per_ohm_m_s": {"300 K": [0.042, 0.41, 3.3, 21], "600 K": [0.027, 0.27, 2.5, 18], "900 K": [0.019, 0.19, 1.9, 15]}, "conductivity_over_relaxation_time_by_axis_1e18_per_ohm_m_s": {"best conducting": {"300 K": [0.081, 0.78, 5.9, 28], "600 K": [0.043, 0.43, 3.8, 22], "900 K": [0.027, 0.26, 2.5, 18]}, "second": {"300 K": [0.026, 0.26, 2.5, 21], "600 K": [0.022, 0.22, 2.1, 18], "900 K": [0.018, 0.18, 1.7, 15]}, "third": {"300 K": [0.019, 0.18, 1.5, 15], "600 K": [0.016, 0.15, 1.5, 14], "900 K": [0.014, 0.14, 1.3, 12]}}, "undoped_seebeck_coefficient_microvolt_per_K": {"600 K": -733, "900 K": -518}, "undoped_seebeck_coefficient_with_scattering_by_density_of_states_microvolt_per_K": {"600 K": -987, "900 K": -645}, "undoped_seebeck_coefficient_by_axis_microvolt_per_K": {"best conducting": {"600 K": -589, "900 K": -474}, "second": {"600 K": -868, "900 K": -562}, "third": {"600 K": -777, "900 K": -524}}, "undoped_conductivity_over_relaxation_time_1e18_per_ohm_m_s": {"600 K": 4.2e-05, "900 K": 0.0043}, "undoped_conductivity_over_relaxation_time_by_axis_1e18_per_ohm_m_s": {"best conducting": {"600 K": 4.9e-05, "900 K": 0.0047}, "second": {"600 K": 3.9e-05, "900 K": 0.0041}, "third": {"600 K": 3.9e-05, "900 K": 0.004}}, "undoped_carriers_of_each_sign_per_cm3": {"600 K": 220000000000000.0, "900 K": 2.5e+16}, "fermi_level_below_the_valence_band_top_eV": {"300 K": [-0.07, -0.01, 0.07, 0.2], "600 K": [-0.24, -0.12, 0.01, 0.17], "900 K": [-0.44, -0.26, -0.08, 0.12]}, "conductivity_mass_in_electron_masses": {"300 K": [0.67, 0.69, 0.85, 1.3], "600 K": [1.0, 1.1, 1.1, 1.6], "900 K": [1.5, 1.5, 1.5, 1.9]}, "seebeck_mass_in_electron_masses": {"300 K": [0.9, 0.94, 1.3, 2.7], "600 K": [1.6, 1.7, 1.8, 2.6], "900 K": [2.1, 2.1, 2.2, 2.5]}, "highest_power_factor_over_relaxation_time_1e10_W_per_m_K2_s": {"300 K": 13, "600 K": 31, "900 K": 44}, "doping_at_that_power_factor_per_cm3": {"300 K": 1e+21, "600 K": 1e+21, "900 K": 1e+21}, "seebeck_coefficient_at_that_power_factor_microvolt_per_K": {"300 K": 78, "600 K": 132, "900 K": 170}, "with_a_coefficient_of_at_least_100_microvolt_per_K": {"highest_power_factor_over_relaxation_time_1e10_W_per_m_K2_s": {"300 K": 10}, "doping_at_that_power_factor_per_cm3": {"300 K": 4e+20}, "seebeck_coefficient_at_that_power_factor_microvolt_per_K": {"300 K": 100}}, "gap_of_these_bands_eV": 1.18}, "ground_state": {"method": "r²SCAN", "program": "dft", "energy_above_hull_meV_per_atom": 3, "magnetic_order": "none"}, "notes_on_the_results": {"notes": ["The bands have a gap of 1.18 eV, against a gap of 1.20 eV without spin–orbit coupling.", "Within 0.3 eV of their top, the valence bands have maxima at Γ (one valley) and at Γ (one valley, 0.29 eV lower).", "The undoped values hang on the gap, and the coefficient above all on the assumption that electrons and holes have the same relaxation time. At 600 and 900 K they hold only for a perfect crystal, since a real one's defects can outnumber so few carriers. At 600 K the coefficient can be tens of μV/K off, since the sums count no state over 18 kT from the Fermi level. At 300 K the gap is too wide for the sums to give them.", "The highest power factor is sought among the dopings of 10¹⁷ to 10²¹ per cm³ that give the coefficient the carriers' own sign, and leave the Fermi level within 0.5 eV of the gap. At 300, 600 and 900 K it is still rising at one of those limits. At 300 K its coefficient is under 100 μV/K in size, so the carriers' own conduction of heat would leave a poor thermoelectric."]}, "run_times": {"this_property": ["r²SCAN+SOC single point with band energies, 4 runs (8 atoms, 60 k-points): from 17 s (bands at 42 k-points) to 55 s (bands at 201 k-points) on 16 vCPUs (AMD EPYC), summing to 2.2 min.", "BoltzTraP2, band interpolation and Boltzmann transport (8 atoms, 10 bands, 509 irreducible k-points): 25 s on 4 vCPUs (AMD EPYC).", "BoltzTraP2, band interpolation and search for valleys (8 atoms, 10 bands, 509 irreducible k-points): 23 s on 4 vCPUs (AMD EPYC).", "Together these used 38 vCPU-minutes."]}}